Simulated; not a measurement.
{"formula": "LaMn5Ge3", "space_group": "Cmcm", "property": "magnetic ground state among collinear orders", "method": {"name": "r²SCAN", "program": "dft", "known_error": "On metals of V to Ni other than oxides and halides in our tests, it told rightly whether a magnet has a net moment or is an antiferromagnet in 82 of 96, made strong magnets' net moments 14% too large on average, and gave moments to 13 of 22 that have no magnetic order. Its competing phases and elements may have used any of our builds. Put on one zero, their energies agreed within 0.13 meV per atom in nine of ten, but about one magnetic run in fifty ended in another state."}, "notes": ["The moments are spins alone, and a site's is that within a sphere whose radius is about 0.4 of its atom's shortest bond.", "A label such as Mn1 counts that element's sites, in the structure's order.", "Plain r²SCAN's moments in the antiferromagnetic metals that we tested were about right where the measured ones are large, but 1 to 2 μB too high where those are about 2 μB or less. Plain r²SCAN also gives moments, small or large, to many metals that have no magnetic order.", "r²SCAN's large moments on Mn made several metals' volumes over 5% too large in our tests."], "caution": "Some of these results are doubtful; see the notes after them.", "structure": {"cell": {"a": 4.049, "b": 13.183, "c": 12.123}, "sites": [["La", "4c", 0, 0.1704, 0.25], ["Mn", "4a", 0, 0, 0], ["Mn", "8f", 0, 0.1929, 0.5519], ["Mn", "8f", 0, 0.4409, 0.1433], ["Ge", "4c", 0, 0.8715, 0.25], ["Ge", "8f", 0, 0.3807, 0.5583]], "relaxed_in": "r²SCAN", "starting_structure": "a calculated one from the Alexandria database"}, "values": {"magnetic_order": "antiferromagnetic", "kind_of_order_is_decided_in_this_method": true, "net_moment_μB_per_formula_unit": 0.0, "site_moments_μB": {"Mn1": [3.62, -3.62], "Mn2": [3.47, -3.47], "Mn3": [3.63, -3.63]}, "list_of_orders": [{"order": "spins opposed in half of the Mn1–Mn2 pairs at 2.67 Å, all of the Mn1–Mn3 pairs at 2.78 Å, all of the Mn3–Mn3 pairs at 2.78 Å and none of the Mn2–Mn2 pairs at 4.94 Å", "energy_meV_per_magnetic_atom": -120}, {"order": "spins opposed in none of the Mn1–Mn2 pairs at 2.67 Å, all of the Mn1–Mn3 pairs at 2.78 Å, none of the Mn3–Mn3 pairs at 2.78 Å and none of the Mn2–Mn2 pairs at 4.94 Å", "energy_meV_per_magnetic_atom": -117}, {"order": "the ground state's order (spins opposed in none of the Mn1–Mn2 pairs at 2.67 Å, all of the Mn1–Mn3 pairs at 2.78 Å, all of the Mn3–Mn3 pairs at 2.78 Å and all of the Mn2–Mn2 pairs at 4.94 Å)", "energy_meV_per_magnetic_atom": -117}, {"order": "spins opposed in all of the Mn1–Mn2 pairs at 2.67 Å, all of the Mn1–Mn3 pairs at 2.78 Å, all of the Mn3–Mn3 pairs at 2.78 Å and all of the Mn2–Mn2 pairs at 4.94 Å", "energy_meV_per_magnetic_atom": -106}, {"order": "parallel spins", "energy_meV_per_magnetic_atom": 0}]}, "ground_state": {"method": "r²SCAN", "program": "dft", "energy_above_hull_meV_per_atom": 39}, "notes_on_the_results": {"notes": ["By their coarse meshes of k-points, the list's energies can be several meV off.", "Spins are opposed in all of the Mn3–Mn3 pairs at 2.59 Å and in none of the Mn1–Mn2 pairs at 2.62 Å.", "This is the lowest state found from 75 collinear starts. The list's distances and energies, per Mn, are from rougher runs with fewer k-points, on the structure relaxed from parallel spins. With the two compared states relaxed and with the full k-points, this state lies 148 meV per Mn below parallel spins. The order that is lowest in the list ends 4.7 meV per Mn above this one. The list leaves out further states, from −112 up.", "By our own fit to the orders' energies, the couplings compete. So a non-collinear order, which this search leaves out, may be lower."]}}